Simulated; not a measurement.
{"formula": "Mg2GaAs", "space_group": "R-3m", "property": "band gap", "method": {"name": "HSE06, without phonons or spin–orbit coupling", "program": "dft", "known_error": "In our tests HSE06 closed several narrow gaps, of up to 0.3 eV, and an optical one of 0.75 eV. A zero can also be false where the real crystal has a lower symmetry."}, "structure": {"cell": {"a": 4.208, "c": 33.739}, "sites": [["Mg", "6c", 0, 0, 0.0985], ["Mg", "6c", 0, 0, 0.3052], ["Ga", "6c", 0, 0, 0.1786], ["As", "6c", 0, 0, 0.3875]], "relaxed_in": "r²SCAN", "starting_structure": "a calculated one from the Alexandria database"}, "values": {"band_gap_eV": 0.0}, "ground_state": {"method": "r²SCAN", "program": "dft", "energy_above_hull_meV_per_atom": 92, "band_gap_eV": 0.0, "magnetic_order": "none"}, "run_times": {"this_property": ["HSE06 single point with band energies (8 atoms, 100 k-points, bands at 4 k-points): 31 s on 16 vCPUs (Intel Xeon)."]}}